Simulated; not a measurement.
{"formula": "Rb2Np3RuO12", "space_group": "P-1", "property": "Bader charges", "method": {"name": "r²SCAN+U (U = 1 eV on Np), with Bader's analysis of the density", "program": "our DFT code", "known_error": "In our tests on over 100 crystals, our DFT code's and VASP's mean charges of an element differed by 0.01 e in the median, and by about 0.3 e at most, in perchlorates, where our DFT code's match a calculation with all the electrons."}, "notes": ["Sites are numbered by element in the order of the structure's list, and are given only where an element's atoms differ by 0.05 e or more.", "A Bader charge is not an oxidation state: in a salt it's usually smaller, and in an alloy it also counts how the atoms share the space.", "Our own script averages the atoms' charges, and gives any maximum of the density on a bond between two like atoms of a non-metal or metalloid to those atoms.", "The values leave out spin–orbit coupling.", "The remaining notes are on the crystal's structure and ground state.", "The ground state's moments on neptunium are the spins alone, without the orbital moments that spin–orbit coupling brings. The real moments on neptunium, and their order, may be quite different, or they may vanish.", "With spin–orbit coupling a gap in r²SCAN+U is usually too narrow, so it needn't be nearer the real one than the gap without.", "The magnetic orders were compared without spin–orbit coupling, which is strong on Ru, and can change which is lowest.", "r²SCAN+U can choose the wrong magnetic order, or give one to a crystal that really has none."], "caution": "The crystal's structure or ground state is in some doubt; see the notes after the results.", "structure": {"cell": {"a": 7.449, "b": 7.451, "c": 7.479, "alpha": 63.16, "beta": 63.05, "gamma": 63.4}, "sites": [["Rb", "2i", 0.1173, 0.6442, 0.6435], ["Np", "1a", 0, 0, 0], ["Np", "1e", 0.5, 0.5, 0], ["Np", "1f", 0.5, 0, 0.5], ["Ru", "1d", 0.5, 0, 0], ["O", "2i", 0.1661, 0.0523, 0.6878], ["O", "2i", 0.192, 0.662, 0.0652], ["O", "2i", 0.1943, 0.0752, 0.0445], ["O", "2i", 0.4268, 0.9489, 0.2937], ["O", "2i", 0.4404, 0.3013, 0.3464], ["O", "2i", 0.4433, 0.3081, 0.9344]], "relaxed_in": "r²SCAN+U (U = 1 eV on Np)", "starting_structure": "a calculated one from the Alexandria database"}, "values": {"mean_charges_e": {"Rb": 0.93, "Np": 2.85, "Ru": 2.02, "O": -1.04}, "charges_of_unlike_sites_e": {"O1": -1.09, "O2": -1.08, "O3": -1.0, "O4": -1.0, "O5": -1.06, "O6": -0.99}, "mean_basin_volumes_Å3": {"Rb": 31.2, "Np": 14.3, "Ru": 10.5, "O": 16.2}}, "ground_state": {"method": "r²SCAN+U", "program": "our DFT code", "energy_above_hull_meV_per_atom": 54, "magnetic_order": "ferrimagnetic", "kind_of_order_is_decided_in_this_method": false}, "notes_on_the_results": {"notes": ["The remaining notes are on the crystal's structure and ground state.", "The crystal's relaxation began in space group R-3m with 18 atoms in the primitive cell, and didn't keep that symmetry.", "The magnetic order is undecided, since the order that was lowest in rougher runs has no final run on this structure.", "The pattern of the opposed spins is in doubt, since the order that was lowest in rougher runs seems to lack a change of structure by which the ground state gained.", "The crystal has moments on Ru, which has no U, and in our tests on such compounds the gap in r²SCAN+U was typically a third of HSE06's."]}, "run_times": {"this_property": ["Our DFT code, r²SCAN+U single point with Bader charges (18 atoms, 144 k-points, spin-polarised): 1.8 min on 16 vCPUs (Intel Xeon)."]}}